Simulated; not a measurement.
{"title": "P in place of As, by its depth in GaAs(001)-c(4×4)β, strained by +3.0% in its plane", "sort": "surface segregation", "process": "epitaxy on GaAs from the vapour, or its doping, pretreatment or contamination", "equation": "P (deep) + As (shallow) → P (shallow) + As (deep)", "surface": "GaAs(001)-c(4×4)β, strained by +3.0% in its plane: blocks of three As dimers on a whole layer of As. It is clean.", "series": [{"series": "surface segregation, as the strain changes (dopant: P; its sublattice: anion sites; crystal: GaAs; face: (001)-c(4×4)β; cover: none)", "what_changes": "the strain", "here": "strained by +3.0% in its plane"}, {"series": "surface segregation, as the dopant changes (its sublattice: anion sites; crystal: GaAs; face: (001)-c(4×4)β; cover: none; strain: strained by +3.0% in its plane)", "what_changes": "the dopant", "here": "P"}, {"series": "surface segregation, as the face changes (dopant: P; its sublattice: anion sites; crystal: GaAs; cover: none; strain: strained by +3.0% in its plane)", "what_changes": "the face", "here": "(001)-c(4×4)β"}], "method": {"slab": "The slab has 14 atomic layers, and was built, before its strain, at the bulk's r²SCAN+rVV10 lattice constants. Its lowest two layers are held, as is the underside's ending of H on three dangling bonds in four. The top's reconstruction and cover were chosen, and weren't tested against others. The dopant was relaxed from the lattice's sites. No other form, such as an interstitial, was searched for. For this record DFT relaxed all but the 28 held atoms of the slab's 122 (Ga₄₈As₆₁PH₁₂), in a periodic cell of 11.63 by 11.63 Å at 90° (1.35 nm²) that is 32.5 Å high.", "dft": "Plane-wave PAW DFT in our DFT code, with a cutoff of 510 eV (around which the plane waves fade out), a 2×2 mesh of k-points shifted from Γ by 0.5 and 0.5 of a step, Gaussian smearing of 0.02 eV and a dipole correction. Structures were converged on r²SCAN+rVV10's own forces, to 0.03 eV/Å unless a doubt says otherwise, by our optimiser, in which a learned potential only chooses the next point. Each energy is then a single point with a search for lower electronic states, magnetic ones included. The values in HSE06-D3(BJ), rev-vdW-DF2, RPBE and ωB97M-V are such single points on r²SCAN+rVV10's structures, and not those methods' own minima or saddles. RPBE has no dispersion term, so can put a state that dispersion binds, as it does a large adsorbed molecule, far too high.", "search": "Each slab was relaxed by DFT from the built lattice, with no search for rebuilt forms, so a lower form may exist."}, "known_errors": ["This sort of step missed our check against measurements. Against 6 measured segregation enthalpies on Si(001) and Ge(001), r²SCAN+rVV10 was off by 0.29 eV on average (53% of their mean size), and too low in 4. On the same structures the error was 0.30 eV (53%) in HSE06-D3(BJ), 0.26 eV (47%) in rev-vdW-DF2, 0.28 eV (51%) in RPBE. Of 9 differences over 0.3 eV between those cases, r²SCAN+rVV10 had the right sign in 8, and was off by 0.39 eV (72%) on average. The references are all one laboratory's, from growth that may not have reached equilibrium, and no compound was checked.", "On our structures, mostly of non-metals, VASP's single points repeated 133 of r²SCAN+rVV10's barriers to 0.008 eV on average (1% of their mean size), and 159 reaction energies to 0.012 eV (1%). A finer k-mesh moved such values by under 0.01 eV on average (under 1%), and by 0.17 eV at most.", "Segregation energies can depend more on the k-mesh than that average, where the dopant gives a carrier. A dopant can also give its carrier to the surface's own states, and its energy then needn't have levelled off by the deep reference's layer.", "Energies are electronic ones, extrapolated to no smearing, with no zero-point, thermal or entropy terms and no spin–orbit coupling. They hold for this slab and coverage, and the slab's size wasn't varied for this case."], "values": [{"quantity": "segregation energy to the top atomic layer", "definition": "The neutral slab's energy with the P atom there, less that with it in the eighth atomic layer, so it's negative where the shallower site is favoured. There is one P atom to 135 Å² of the face, so neither state is the dilute bulk's. Where a layer has several such sites, the lowest counts.", "eV": {"r²SCAN+rVV10": 0.34, "HSE06-D3(BJ)": 0.33, "rev-vdW-DF2": 0.36, "RPBE": 0.36, "ωB97M-V": 0.33}, "agreement": "The slab's 4 methods with dispersion agree on the sign, and span 0.03 eV, or 9% of r²SCAN+rVV10's value. RPBE, without dispersion, has the same sign as r²SCAN+rVV10."}, {"quantity": "segregation energy to the second atomic layer (a fourfold site next to two anions)", "definition": "As for the value before, at this site.", "eV": {"r²SCAN+rVV10": 0.1, "HSE06-D3(BJ)": 0.09, "rev-vdW-DF2": 0.1, "RPBE": 0.1, "ωB97M-V": 0.08}, "agreement": "The slab's 4 methods with dispersion agree on the sign, and span 0.02 eV. RPBE, without dispersion, has the same sign as r²SCAN+rVV10."}, {"quantity": "segregation energy to the second atomic layer (a threefold site next to one anion)", "definition": "As for the value before, at this site.", "eV": {"r²SCAN+rVV10": 0.21, "HSE06-D3(BJ)": 0.2, "rev-vdW-DF2": 0.24, "RPBE": 0.22, "ωB97M-V": 0.22}, "agreement": "The slab's 4 methods with dispersion agree on the sign, and span 0.04 eV, or 19% of r²SCAN+rVV10's value. RPBE, without dispersion, has the same sign as r²SCAN+rVV10."}, {"quantity": "segregation energy to the fourth atomic layer", "definition": "As for the value before, at this site.", "eV": {"r²SCAN+rVV10": -0.1, "HSE06-D3(BJ)": -0.11, "rev-vdW-DF2": -0.09, "RPBE": -0.1, "ωB97M-V": -0.11}, "agreement": "The slab's 4 methods with dispersion agree on the sign, and span 0.02 eV. RPBE, without dispersion, has the same sign as r²SCAN+rVV10."}, {"quantity": "segregation energy to the sixth atomic layer", "definition": "As for the value before, at this site.", "eV": {"r²SCAN+rVV10": 0.01, "HSE06-D3(BJ)": 0.02, "rev-vdW-DF2": 0.01, "RPBE": 0.01, "ωB97M-V": 0.01}, "agreement": "The slab's 4 methods with dispersion agree on the sign, and span 0.01 eV."}], "states": {"about": "All of these are r²SCAN+rVV10's, unless a key names another method. An atom's number is its place in the cell, and a bonded neighbour is any atom within about 1.3 times the sum of the covalent radii, which at a saddle can be a mere contact. Bader's charges are left out where their basins were doubtful, and on a slab with covalent bonds between like atoms, where their signs can mislead. Löwdin's are on another scale, and are too positive by the electrons that their orbitals miss, as their mean shows. A slab's gap and edges are those of the whole thin slab at its k-points, surface states and underside included, so they aren't the material's own. Those points omit Γ, so they can overstate even the slab's gap, and serve only to compare states. The dipole is the whole cell's, and is positive where its positive end is on top.", "each": [{"state": "P in the top atomic layer", "formula": "Ga₄₈As₆₁PH₁₂", "forms_relaxed_by_dft": 2, "bonded_neighbours_Å": {"P2": "As8 2.38, As10 2.38, As3 2.47"}, "loewdin_charges_e": {"P2": 0.01, "mean of all atoms": 0.03}, "gap_eV": {"r²SCAN+rVV10": 1.22, "HSE06-D3(BJ)": 1.61}, "band_edges_from_the_vacuum_eV": {"r²SCAN+rVV10": {"highest_filled": -5.44, "lowest_empty": -4.22}, "HSE06-D3(BJ)": {"highest_filled": -5.62, "lowest_empty": -4.01}}, "dipole_e_Å": -0.48, "positions_Å": "P2 9.04 3.57 24.63; As3 10.81 5.31 24.74; As8 10.11 1.64 23.73; As10 7.32 4.44 23.24"}, {"state": "P in the second atomic layer (a fourfold site next to two anions)", "formula": "Ga₄₈As₆₁PH₁₂", "forms_relaxed_by_dft": 1, "bonded_neighbours_Å": {"P10": "Ga20 2.35, Ga18 2.58, As2 2.40, As4 2.42"}, "loewdin_charges_e": {"P10": 0.06, "mean of all atoms": 0.03}, "gap_eV": {"r²SCAN+rVV10": 1.21, "HSE06-D3(BJ)": 1.62}, "band_edges_from_the_vacuum_eV": {"r²SCAN+rVV10": {"highest_filled": -5.38, "lowest_empty": -4.17}, "HSE06-D3(BJ)": {"highest_filled": -5.56, "lowest_empty": -3.95}}, "dipole_e_Å": -0.43, "positions_Å": "As2 8.95 3.58 24.69; As4 6.34 6.22 24.60; P10 7.29 4.49 23.22; Ga18 5.72 2.70 22.24; Ga20 8.64 5.74 21.74"}, {"state": "P in the second atomic layer (a threefold site next to one anion)", "formula": "Ga₄₈As₆₁PH₁₂", "forms_relaxed_by_dft": 1, "bonded_neighbours_Å": {"P7": "As1 2.35, Ga15 2.37, Ga18 2.39"}, "loewdin_charges_e": {"P7": -0.14, "mean of all atoms": 0.03}, "gap_eV": {"r²SCAN+rVV10": 1.23, "HSE06-D3(BJ)": 1.62}, "band_edges_from_the_vacuum_eV": {"r²SCAN+rVV10": {"highest_filled": -5.38, "lowest_empty": -4.16}, "HSE06-D3(BJ)": {"highest_filled": -5.57, "lowest_empty": -3.94}}, "dipole_e_Å": -0.44, "positions_Å": "As1 5.36 -0.64 24.69; P7 4.31 1.16 23.59; Ga15 2.88 -0.05 22.14; Ga18 5.64 2.60 22.22"}, {"state": "P in the fourth atomic layer", "formula": "Ga₄₈As₆₁PH₁₂", "forms_relaxed_by_dft": 5, "bonded_neighbours_Å": {"P28": "Ga20 2.35, Ga22 2.35, Ga38 2.39, Ga36 2.39"}, "loewdin_charges_e": {"P28": -0.1, "mean of all atoms": 0.03}, "gap_eV": {"r²SCAN+rVV10": 1.26, "HSE06-D3(BJ)": 1.66}, "band_edges_from_the_vacuum_eV": {"r²SCAN+rVV10": {"highest_filled": -5.4, "lowest_empty": -4.14}, "HSE06-D3(BJ)": {"highest_filled": -5.58, "lowest_empty": -3.93}}, "dipole_e_Å": -0.44, "positions_Å": "Ga20 8.63 5.81 21.70; Ga22 5.81 8.63 21.70; P28 7.22 7.22 20.45; Ga36 5.72 5.72 19.34; Ga38 8.72 8.71 19.34"}, {"state": "P in the sixth atomic layer", "formula": "Ga₄₈As₆₁PH₁₂", "forms_relaxed_by_dft": 2, "bonded_neighbours_Å": {"P42": "Ga50 2.39, Ga36 2.40, Ga34 2.40, Ga52 2.42"}, "loewdin_charges_e": {"P42": -0.07, "mean of all atoms": 0.02}, "gap_eV": {"r²SCAN+rVV10": 1.23, "HSE06-D3(BJ)": 1.63}, "band_edges_from_the_vacuum_eV": {"r²SCAN+rVV10": {"highest_filled": -5.39, "lowest_empty": -4.16}, "HSE06-D3(BJ)": {"highest_filled": -5.57, "lowest_empty": -3.94}}, "dipole_e_Å": -0.44, "positions_Å": "Ga34 8.62 2.87 19.26; Ga36 5.72 5.64 19.27; P42 7.18 4.27 17.95; Ga50 5.79 2.89 16.58; Ga52 8.62 5.73 16.65"}, {"state": "P in the eighth atomic layer", "formula": "Ga₄₈As₆₁PH₁₂", "forms_relaxed_by_dft": 5, "bonded_neighbours_Å": {"P57": "Ga51 2.40, Ga68 2.40, Ga65 2.40, Ga50 2.40"}, "loewdin_charges_e": {"P57": -0.07, "mean of all atoms": 0.02}, "gap_eV": {"r²SCAN+rVV10": 1.23, "HSE06-D3(BJ)": 1.63}, "band_edges_from_the_vacuum_eV": {"r²SCAN+rVV10": {"highest_filled": -5.39, "lowest_empty": -4.16}, "HSE06-D3(BJ)": {"highest_filled": -5.57, "lowest_empty": -3.94}}, "dipole_e_Å": -0.44, "positions_Å": "Ga50 5.71 2.89 16.51; Ga51 2.88 5.71 16.51; P57 4.30 4.31 15.18; Ga65 2.89 2.88 13.86; Ga68 5.72 5.74 13.87"}]}, "run_times": ["r²SCAN+rVV10 relaxation in our DFT code, with the learned potential PET-MAD choosing the steps, 16 runs (122 atoms): 219 to 920 s each on 16 vCPUs (AMD EPYC, Intel Xeon).", "r²SCAN+rVV10 single point in our DFT code, with a search for lower electronic states, 16 runs (122 atoms): 293 to 1,013 s each on 16 vCPUs (AMD EPYC, AMD EPYC 9755, Intel Xeon, Intel Xeon 6975P-C).", "rev-vdW-DF2 single point in our DFT code, with a search for lower electronic states, 6 runs (122 atoms): 405 to 567 s each on 16 vCPUs (AMD EPYC 9755, Intel Xeon, Intel Xeon 6975P-C).", "RPBE single point in our DFT code, with a search for lower electronic states, 6 runs (122 atoms): 219 to 795 s each on 16 vCPUs (AMD EPYC, Intel Xeon).", "HSE06-D3(BJ) single point in our DFT code, with a search for lower electronic states, 6 runs (122 atoms): 898 to 2,318 s each on 32 vCPUs (AMD EPYC, AMD EPYC 9755, Intel Xeon).", "ωB97M-V single point in our DFT code, with a search for lower electronic states, 6 runs (122 atoms): 3,443 to 5,764 s each on 32 vCPUs (AMD EPYC, AMD EPYC 9755, Intel Xeon)."]}